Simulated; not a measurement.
{"formula": "Gd3(BO3)2F3", "space_group": "C2/c", "property": "Mössbauer parameters", "of": {"nucleus": "155Gd"}, "method": {"name": "r²SCAN", "program": "dft", "known_error": "In our tests its isomer shifts missed 17 measured ones by 0.02 mm/s on average, of a range of 0.7."}, "notes": ["The parameters are for atoms at rest. Velocities are for the γ ray of 86.5 keV. The coupling is eQVzz, for the ground level's tabulated quadrupole moment Q of +1270 mb (Stone, IAEA, INDC(NDS)-0833, 2021). A site's number counts its element's sites in the structure's order.", "The isomer shift is against a source in SmPd₃, from the density at the nucleus by a straight line that is fitted to the measured shifts of 17 sites. Thirteen of those sites are in closely related silicides, and none is in an oxide. In our tests on three metals, Vzz was 0.4 to 1.6 times the measured one.", "Spin–orbit coupling is left out, which can move the gradients at and beside Gd. In our tests it moved some heavy elements' by next to nothing, and Bi's in Bi₂Se₃ by over half.", "The gradients are those of the magnetic state, whose order, uneven filling of the orbitals or slight distortion can give a site a gradient or an asymmetry that the structure's symmetry forbids.", "The remaining notes are on the crystal's structure and ground state.", "The gap in r²SCAN is typically 20 to 30% too narrow, by our tests.", "r²SCAN can choose the wrong magnetic order, or give one to a crystal that really has none."], "caution": "The crystal's structure or ground state is in some doubt; see the notes after the results.", "values": {"sites": {"Gd1": {"isomer_shift_mm_per_s": 0.61, "quadrupole_coupling_mm_per_s": -6.7, "Vzz_1e21_V_per_m2": -15.2, "asymmetry": 0.04, "Vzz_axis": "at 45° to its shortest bond (to O)"}, "Gd2": {"isomer_shift_mm_per_s": 0.6, "quadrupole_coupling_mm_per_s": 8.28, "Vzz_1e21_V_per_m2": 18.8, "asymmetry": 0.35, "Vzz_axis": "at 63° to its shortest bond (to F)"}}, "mean_isomer_shift_mm_per_s": 0.6}, "structure": {"cell": {"a": 12.733, "b": 6.203, "c": 8.271, "beta": 97.33}, "sites": [["Gd", "4e", 0, 0.0998, 0.25], ["Gd", "8f", 0.1771, 0.3944, 0.6785], ["B", "8f", 0.1801, 0.0926, 0.0219], ["O", "8f", 0.1496, 0.2295, 0.1373], ["O", "8f", 0.1482, 0.1055, 0.8573], ["O", "8f", 0.24, 0.4454, 0.4257], ["F", "4e", 0, 0.4792, 0.25], ["F", "8f", 0.052, 0.1783, 0.5388]], "relaxed_in": "r²SCAN", "starting_structure": "a calculated one from the Materials Project"}, "ground_state": {"method": "r²SCAN", "program": "dft", "energy_above_hull_meV_per_atom": 16, "magnetic_order": "ferrimagnetic", "kind_of_order_is_decided_in_this_method": false}, "notes_on_the_results": {"notes": ["No hyperfine field is given, since in our tests at Eu and Gd its contact part was 3 to 8 times the whole measured field.", "The remaining notes are on the crystal's structure and ground state.", "The magnetic order is undecided, since the lowest states are too close to rank with confidence."]}, "run_times": {"this_property": ["r²SCAN single point with electric field gradients (28 atoms, 120 k-points, spin-polarised): 1.9 min on 16 vCPUs (AMD EPYC)."]}}